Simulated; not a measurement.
{"formula": "PrCo2B2C", "space_group": "I4/mmm", "property": "surface energy and work function", "of": {"face": "(0 0 1)", "terminations": ["B, with 2 Co at 1.08 Å beneath it as cut", "PrC, with B at 1.50 Å beneath it as cut"]}, "method": {"name": "r²SCAN on a slab", "program": "our DFT code", "known_error": "In our r²SCAN tests on four faces of Fe and Ni, work functions were 0.25 to 1.0 eV too low, and Fe's mean surface energy matched measurement; other magnets' are untested."}, "notes": ["The slab was started in the crystal's magnetic order, and no other was tried at the face.", "The surface stress is rough: in our test on one face of a metal, it went from 0.8 to 1.9 N/m with the mesh and the thickness.", "The moments are sizes, for each element's outermost atoms, however deep those lie. Each is within a sphere whose radius is about 0.4 of its atom's shortest bond, so a change in that bond at the face changes the value by that alone.", "The cut breaks 29.9 Pr–Co (3.16 Å) and 7.5 B–C (1.51 Å) bonds per nm², besides 37.4 Pr–B (2.99 to 3.66 Å) contacts, for the two new faces together.", "The slab's two sides differ, so its energy and stress are their means, and any pair of numbers is in the order of the terminations.", "The slab is bare and stoichiometric. A learned potential (PET-OMat) chose its cut and starting positions, from which r²SCAN relaxed it, with its middle held. A reconstruction may have been missed, and no other thickness was tried.", "The remaining notes are on the crystal's structure and ground state.", "Pr is calculated as trivalent, with its 4f electrons held in the core, so their moment and levels are left out. Its PAW file is pslibrary's, regenerated with an added f projector that was set by agreement with VASP.", "r²SCAN puts the magnetic metals Cr, Fe and Co too low in energy beside many of their compounds, so one that has been made can seem unstable, most of all where that element is among its competing phases.", "r²SCAN can give a metal moments that are too large, or that the real one lacks, and can choose the wrong order."], "structure": {"cell": {"a": 3.657, "c": 10.328}, "sites": [["Pr", "2a", 0, 0, 0], ["Co", "4d", 0, 0.5, 0.25], ["B", "4e", 0, 0, 0.3542], ["C", "2b", 0, 0, 0.5]], "relaxed_in": "r²SCAN", "starting_structure": "a calculated one from the Materials Project", "slab": {"atoms": 24, "thickness_A": 20.7, "surface_cell": {"a": 3.66, "b": 3.66, "gamma": 90.0}}}, "values": {"mean_surface_energy_J_per_m2": 1.86, "work_function_eV": [5.47, 2.51], "mean_tensile_surface_stress_averaged_over_directions_N_per_m": 1.3, "outer_atoms_move_out_from_slab_middle_A": [{"B": -0.53}, {"Pr": 0.04, "C": 0.0}], "moment_within_spheres_of_topmost_atoms_μB": [{"Co": 0.71}, {"Co": 1.16}], "their_moment_within_spheres_in_the_crystal_μB": [{"Co": 1.2}, {"Co": 1.2}]}, "ground_state": {"method": "r²SCAN", "program": "our DFT code", "energy_above_hull_meV_per_atom": 86, "magnetic_order_without_4f_moments": "antiferromagnetic"}, "notes_on_the_results": {"notes": ["Another cut of this face gives 2.0 J/m²."]}, "run_times": {"this_property": ["The learned potential PET-OMat, first guess at the structure, which DFT may not use (12 atoms): 9 s on 4 vCPUs (Intel Xeon).", "The learned potential PET-OMat, screening and relaxations of candidate slabs, 3 runs (at most 96 atoms): from 60 s (1 face) to 4.4 min (12 faces) on 16 vCPUs, summing to 7.0 min.", "Our DFT code, r²SCAN relaxation in a fixed cell, 7 runs (spin-polarised, cell with vacuum): from 36 s (24 atoms, 100 k-points, 5 steps) to 9.1 min (48 atoms, 50 k-points, 8 steps) on 16 vCPUs (AMD EPYC), summing to 36 min.", "Our DFT code, r²SCAN single point, 11 runs (spin-polarised): from 21 s (12 atoms, 1,575 k-points) to 13 min (48 atoms, 120 k-points, cell with vacuum) on 16 vCPUs (AMD EPYC), summing to 30 min.", "Together these used 19 vCPU-hours.", "These runs were for 6 cuts of its faces together."]}}